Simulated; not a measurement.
{"formula": "LaAuAl5", "space_group": "P4/mmm", "property": "relaxed structure and formation energy", "method": {"name": "r²SCAN", "program": "our DFT code", "known_error": "On alloys and other crystals with few anions or none in our tests, it missed measured formation enthalpies by 0.05 eV per atom and volumes by 1.5% on average. Its competing phases and elements may have used any of our builds. Put on one zero, their energies agreed within 0.13 meV per atom in nine of ten, but about one magnetic run in fifty ended in another state."}, "notes": ["A learned potential took the relaxation's first steps, and DFT finished it. No distortion of lower symmetry was looked for, except any that an order of spins or orbitals brings, so the crystal may be unstable against one.", "The values with spin–orbit coupling rest on a further run, with no atom moved. All the others leave it out. In our tests on six compounds, our DFT code and VASP differed by 0.01 eV per atom on average in the coupling's effect on the formation energy.", "The hull is built from a list of measured and predicted phases of these elements, in the same method. Most of those were relaxed by a learned potential and then loosely by DFT, which in a few left the potential's cell as it was.", "In our tests the cohesive energies of 22 transition metals missed by 0.4 eV per atom on average, and a compound carries its elements' errors in proportion.", "The states at the Fermi level are averaged over about 0.1 eV.", "A label such as Al1 counts that element's sites, in the structure's order.", "The formation energy is relative to double hcp La, fcc Au and fcc Al.", "Our list of phases has no other structure of this formula, so none was compared."], "values": {"formation_energy_eV_per_atom": -0.33, "energy_above_hull_meV_per_atom": 185, "cohesive_energy_eV_per_atom": 3.95, "band_gap_eV": 0.0, "states_at_fermi_level_per_eV_per_atom": 0.28, "unenhanced_sommerfeld_coefficient_mJ_per_K2_per_mol_of_atoms": 0.67, "density_g_per_cm3": 5.56, "volume_Å3_per_atom": 20.1, "magnetic_order": "none", "formation_energy_with_spin_orbit_eV_per_atom": -0.347, "band_gap_with_spin_orbit_eV": 0.0, "states_at_fermi_level_with_spin_orbit_per_eV_per_atom": 0.28, "dimensions_of_bonding": 3, "is_polar": false, "nearest_neighbours_Å": {"Au–Al": 2.64, "Al–Al": 2.86, "La–Al": 3.08}, "neighbours": {"La": "12 Al (8 at 3.08 and 4 at 3.14 Å)", "Au": "8 Al at 2.64 Å [cube]", "Al1": "8 Al at 3.08 Å and 4 La at 3.14 Å [cuboctahedron]", "Al2": "2 Au at 2.64 Å, 7 Al (1 at 2.86, 2 at 3.08 and 4 at 3.14 Å) and 2 La at 3.08 Å"}, "shortest_distances_of_other_pairs_Å": {"La–Au": 3.56}, "lowest_mixture_of_other_formulas": [{"formula": "LaAuAl3", "space_group": "I4mm", "share_of_atoms": 0.714, "formation_energy_eV_per_atom": -0.721, "structure_is_from": "the Materials Project"}, {"formula": "Al", "share_of_atoms": 0.286}], "energy_above_that_mixture_meV_per_atom": 185}, "structure": {"cell": {"a": 4.447, "c": 7.113}, "sites": [["La", "1a", 0, 0, 0], ["Au", "1b", 0, 0, 0.5], ["Al", "1c", 0.5, 0.5, 0], ["Al", "4i", 0, 0.5, 0.2992]], "relaxed_in": "r²SCAN", "before_relaxation": {"source": "a guess, made by putting other elements into a known structure and scaling its cell", "space_group": "P4/mmm", "cell": {"a": 4.501, "c": 7.003}, "sites": [["La", "1a", 0, 0, 0], ["Au", "1b", 0, 0, 0.5], ["Al", "1c", 0.5, 0.5, 0], ["Al", "4i", 0, 0.5, 0.2944]]}}, "notes_on_the_results": {"notes": ["No moments survive from a start with parallel spins."]}, "run_times": {"relaxation_and_ground_state": ["The learned potential PET-MAD, first guess at the structure, which DFT may not use (7 atoms): 7 s on 4 vCPUs (AMD EPYC).", "Our DFT code, r²SCAN single point, 4 runs (7 atoms): from 7 s (64 k-points, spin-polarised) to 10 s (216 k-points, spin-polarised, light settings) on 4 vCPUs (AMD EPYC), summing to 32 s.", "Our DFT code, r²SCAN relaxation (7 atoms, 294 k-points, 5 steps): 13 s on 4 vCPUs (AMD EPYC).", "Our DFT code, r²SCAN single point with band energies (7 atoms, 300 k-points, bands at 160 k-points): 12 s on 4 vCPUs (AMD EPYC).", "Our DFT code, r²SCAN single point with density of states (7 atoms, 128 k-points, 1,024-point k-mesh for the density of states): 6 s on 4 vCPUs (AMD EPYC).", "Our DFT code, r²SCAN+SOC single point with density of states (7 atoms, 128 k-points, 1,024-point k-mesh for the density of states): 12 s on 16 vCPUs (AMD EPYC).", "Together these used 7.9 vCPU-minutes."]}}